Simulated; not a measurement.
{"property": "hyperfine couplings of a paramagnetic defect, as ESR and ENDOR would see them", "host": "rutile TiO₂", "formula": "TiO2", "defect": "Fe on a site of Ti", "symbol": "Fe_Ti", "charge": 1, "spin_S": "3/2", "method": "Every coupling is calculated by DFT, and not measured, in the plane-wave PAW program VASP 6.6.1 (a patched build), with the tensors as in Szász, Hornos, Marsman and Gali (Phys. Rev. B 88, 075202). Each is under its method's name: the screened hybrid HSE06; DD-PBE0, an unscreened hybrid with a share of 1/ε∞ = 0.143 of exact exchange (with ε∞ from r²SCAN in our DFT code); the meta-GGA r²SCAN; or the GGA PBEsol. With less exact exchange a trapped carrier tends to spread further. The cell has 144 sites, on r²SCAN's lattice from our DFT code, with the Γ point alone, a cutoff of 400 eV and the PAW files Fe_pv, O and Ti_sv. The starting structure and the spin came from an earlier search over sites, shapes and spins, in r²SCAN and HSE06 in our DFT code. HSE06 relaxed it at that spin, aiming at forces under 0.05 eV/Å. Each method was then made self-consistent at that one structure and spin, from HSE06's orbitals. The contact term includes VASP's perturbative term for the core's polarisation at Fe, O and Ti, which VASP finds with a GGA's potential in every method. No zero-field splitting is given, since this method can't give one for spins on heavier atoms or on separate anions. The calculation is scalar-relativistic, with no spin–orbit coupling, and so has no g shift and no orbital term. It has no vibrations either. Nuclear spins, moments and abundances are from EasySpin's table, after Stone (IAEA INDC(NDS)-0658 and 0650).", "lab_check": "For transition-metal guests' own nuclei, the method missed its check against 28 measured couplings: HSE06's median error in a coupling's size was 39%, with 8 within 30%. DD-PBE0's was 39%, r²SCAN's 51% and PBEsol's 48%. Even the 16 d³ and d⁵ ions of V to Fe, which have little orbital moment, were all too small in size in HSE06, by 30 to 57%. The 5 d⁷ and d⁸ ions of Co, Ni and Cu, whose orbital term is left out, were all too large, by 15 to 216%. For nuclei other than transition-metal guests' own, the method passed its check against 73 measured couplings of 45 centres: HSE06's median error in a coupling's size was 7%, with 65 within 30%. DD-PBE0's was 7%, r²SCAN's 10% and PBEsol's 19%. HSE06's median error in 16 measured quadrupole couplings' sizes was 8%, and 58 of 71 centres had the point group of their source's model. Signs weren't checked, and many of the measured values were read from abstracts or from others' tables. Another 8 measured centres have no finished calculation.", "known_error": "In tests in HSE06 on a few centres, the largest coupling of the atom with the most spin changed by up to 7% in a cell twice as large (5 centres, in SiC, AlN, Si₃N₄ and HfO₂), by up to 3% with a higher cutoff and finer grids (9 centres), and by under 1% when relaxed further (10). In the first two of those tests, weaker couplings changed by up to 11% and 6%. All of those were at the Γ point. For five more centres in smaller cells of InGaZnO₄, In₂O₃ and ZnO, three of them at a mean-value point, the higher cutoff and finer grids changed none by over 4%. In narrower gaps the spin reaches further, and the errors are larger: for Se⁺ in Si, in PBEsol, 512 sites on a mesh changed the nearest Si's coupling by about 20%, and a weaker one by over a factor of two. Each PAW file was tested on a few small radicals or free ions, against all-electron X2C in PySCF in the same functional, with the coupling's operator by our own code. Each isotope below has VASP's error in a for the worst test with s-like spin, and for the worst with pure p or d spin, whose a comes from polarisation alone, where there was such a test. Those errors are percentages of the all-electron HSE06 value, and a positive one lies on the side away from zero. With p or d spin, much of r²SCAN's and PBEsol's difference from HSE06 in a is this error in the core's treatment, so b and the atoms' spins compare the functionals more fairly. The field gradients weren't tested in that way. Quadrupole couplings of B, Zn, Ga, Ge and In may be somewhat off. Searching 47 defects again, with three times the random moves, found a state that was over 0.1 eV lower at 5 of their 154 stable charges (3%), all in oxides.", "definitions": "Couplings are for H = S·A·I, with the state's whole spin S, and include the sign of the isotope's magnetic moment. The isotropic part a is the contact term. The axial part b is half of the dipolar principal value of largest size, so an axial tensor has a + 2b along its axis and a − b across it. At g = 2, 28.0 MHz splits a line by 1 mT. Vzz is the electric field gradient's principal value of largest size, and η is |Vxx − Vyy|/|Vzz|. In the methods other than HSE06, b and Vzz are from the principal values whose axes lie nearest to HSE06's. An atom's spin is the net spin, in electrons, of all the space that is nearer to it than to any other atom, so a vacancy's is shared among its neighbours. The parts by angular momentum are those within its PAW sphere, which misses much of a diffuse orbital and can take in some of a neighbour's. Places are in Å from the defect's middle. They and the axes are in the Cartesian frame of the primitive cell below. A small v is a vacancy.", "notes": ["In the search this charge was never the lowest, at any Fermi level in the gap, so it would be seen only out of equilibrium, as after light or irradiation.", "Another state, with S = 5/2, was relaxed too, and in HSE06 lies 0.01 eV below this one, which is too close to tell which is the ground state.", "Spin lies in the d shell of Fe. Except in high-spin d⁵ and octahedral d³, the missing orbital term can change its couplings by up to a factor of three, or even their sign."], "structure_in_HSE06": {"in_words": "One Fe lies on a 6-fold site of Ti, with 6 O at 1.77 to 2.04 Å.", "atoms_as_element_x_y_z_spin": ["Fe 0.00 0.00 0.00 2.84", "O 1.25 1.25 0.01 0.04", "O 0.79 -0.92 -1.38 0.03", "O -0.93 0.80 -1.38 0.03", "O 0.80 -0.93 1.40 0.03", "O -0.93 0.80 1.40 0.03", "O -1.45 -1.44 0.01 -0.02"]}, "spin_on_all_atoms_by_element": {"HSE06": {"Fe": 2.84, "O": 0.14, "Ti": 0.02}, "DD-PBE0": {"Fe": 2.54, "O": 0.45, "Ti": 0.01}, "r²SCAN": {"Fe": 2.49, "O": 0.51, "Ti": 0.01}, "PBEsol": {"Fe": 2.23, "O": 0.74, "Ti": 0.03}}, "isotopes": {"⁵⁷Fe": {"I": "1/2", "γ/2π_MHz/T": 1.379, "natural_abundance_percent": 2.119, "tests_on_radicals": {"with pure d spin": {"all_electron_a_in_HSE06_MHz": -40.0, "VASP's_error_percent": {"HSE06": -3, "r²SCAN": 23, "PBEsol": 2}}}}, "¹⁷O": {"I": "5/2", "γ/2π_MHz/T": -5.774, "Q_barn": -0.0256, "natural_abundance_percent": 0.038, "tests_on_radicals": {"with s-like spin": {"all_electron_a_in_HSE06_MHz": -275, "VASP's_error_percent": {"HSE06": 3, "r²SCAN": 15, "PBEsol": 6}}, "with pure p spin": {"all_electron_a_in_HSE06_MHz": -58.8, "VASP's_error_percent": {"HSE06": 5, "r²SCAN": 69, "PBEsol": 19}}, "VASP's_error_in_b_in_HSE06_percent": 2}}, "⁴⁷Ti": {"I": "5/2", "γ/2π_MHz/T": -2.404, "Q_barn": 0.302, "natural_abundance_percent": 7.44, "tests_on_radicals": {"with pure d spin": {"all_electron_a_in_HSE06_MHz": 54.8, "VASP's_error_percent": {"HSE06": 21, "r²SCAN": -7}}, "with s-like spin": {"all_electron_a_in_HSE06_MHz": -40.1, "VASP's_error_percent": {"HSE06": -18, "r²SCAN": 28, "PBEsol": -20}}, "VASP's_error_in_b_in_HSE06_percent": 6}}}, "about_the_shells": "No symmetry was imposed on the runs. The approximate point group has those of the crystal's operations that keep the nearby atoms within 0.07 Å (0.2 Å in a flexible network, if its bonds match), and the main spins and their couplings within 15%, in HSE06 or on a mesh if one was run. Spins and tensors are averaged over it, since the supercell and its k-point often have less symmetry than the defect. Where they split like nuclei by more than that, the group found is too low. A shell is the nuclei of one element that lie about as far from the defect's middle and whose principal values match within about 5% of the largest, by symmetry or by chance. Its values are their mean, and its place, neighbours and axis are those of one of them. Only the defect's own atoms, those with the most spin and the most strongly coupled are given, and none that lies nearly as close to the defect's image in the next cell. The values are for one frozen structure, whose spin can be gathered on fewer atoms than ESR finds. A real centre that hops or tunnels between like distortions shows their average, and one on another of the host's sites may differ.", "approximate_point_group": "C2v", "shells": [{"nucleus": "⁵⁷Fe", "count": 1, "role": "the defect's own and the one with the most spin in HSE06", "place_Å": "0.00 0.00 0.00", "neighbours": "6 O at 1.77 to 2.04 Å", "spin_on_each_atom": {"HSE06": 2.84, "DD-PBE0": 2.542, "r²SCAN": 2.487, "PBEsol": 2.231}, "spin_in_its_sphere_in_HSE06": {"s": 0.015, "p": 0.023, "d": 2.781}, "isotropic_a_MHz": {"HSE06": -14.6, "DD-PBE0": -14.4, "r²SCAN": -12.4, "PBEsol": -13.5}, "core's_part_of_a_in_HSE06_MHz": -32.3, "axial_b_MHz": {"HSE06": -0.61, "DD-PBE0": -0.85, "r²SCAN": -0.75, "PBEsol": -0.88}, "principal_values_in_HSE06_MHz": [-15.8, -14.4, -13.5], "axis_of_b_in_HSE06": "0.71 0.71 0.00"}, {"nucleus": "¹⁷O", "count": 1, "place_Å": "1.25 1.25 0.01", "from_the_nearest_atom_with_the_most_spin_Å": 1.77, "neighbours": "1 Fe at 1.77 Å and 2 Ti at 2.11 Å", "spin_on_each_atom": {"HSE06": 0.036, "DD-PBE0": 0.115, "r²SCAN": 0.122, "PBEsol": 0.161}, "spin_in_its_sphere_in_HSE06": {"s": 0.002, "p": 0.02}, "isotropic_a_MHz": {"HSE06": -5.4, "DD-PBE0": -4.46, "r²SCAN": -6.71, "PBEsol": -2.69}, "core's_part_of_a_in_HSE06_MHz": 1.59, "axial_b_MHz": {"HSE06": 10.8, "DD-PBE0": 8.92, "r²SCAN": 8.17, "PBEsol": 7.17}, "principal_values_in_HSE06_MHz": [-22.2, 16.3, -10.3], "axis_of_b_in_HSE06": "0.71 0.71 0.00", "quadrupole_coupling_eQVzz/h_MHz": {"HSE06": -8.71, "DD-PBE0": -7.43, "r²SCAN": -7.13, "PBEsol": -6.17}, "η_in_HSE06": 0.21}, {"nucleus": "¹⁷O", "count": 4, "place_Å": "-0.93 0.80 -1.38", "from_the_nearest_atom_with_the_most_spin_Å": 1.85, "neighbours": "1 Fe at 1.85 Å and 2 Ti at 1.98 to 2.07 Å", "spin_on_each_atom": {"HSE06": 0.028, "DD-PBE0": 0.07, "r²SCAN": 0.078, "PBEsol": 0.107}, "spin_in_its_sphere_in_HSE06": {"s": 0.002, "p": 0.019}, "isotropic_a_MHz": {"HSE06": -4.81, "DD-PBE0": -3.94, "r²SCAN": -5.7, "PBEsol": -2.69}, "core's_part_of_a_in_HSE06_MHz": 1.26, "axial_b_MHz": {"HSE06": 5.95, "DD-PBE0": 5.27, "r²SCAN": 4.9, "PBEsol": 4.7}, "principal_values_in_HSE06_MHz": [-13.8, -7.74, 7.09], "axis_of_b_in_HSE06": "0.58 -0.22 0.78", "quadrupole_coupling_eQVzz/h_MHz": {"HSE06": -6.0, "DD-PBE0": -5.33, "r²SCAN": -5.15, "PBEsol": -4.42}, "η_in_HSE06": 0.51}, {"nucleus": "⁴⁷Ti", "count": 2, "place_Å": "-0.04 -0.05 -2.94", "from_the_nearest_atom_with_the_most_spin_Å": 2.94, "neighbours": "6 O at 1.92 to 2.02 Å", "spin_on_each_atom": {"HSE06": 0.002, "DD-PBE0": 0.001, "r²SCAN": 0.002, "PBEsol": 0.006}, "spin_in_its_sphere_in_HSE06": {"s": 0.002, "p": 0.002}, "isotropic_a_MHz": {"HSE06": -2.62, "DD-PBE0": -2.87, "r²SCAN": -3.08, "PBEsol": -3.19}, "core's_part_of_a_in_HSE06_MHz": -0.02, "axial_b_MHz": {"HSE06": -0.41, "DD-PBE0": -0.46, "r²SCAN": -0.46, "PBEsol": -0.55}, "principal_values_in_HSE06_MHz": [-3.44, -2.36, -2.05], "axis_of_b_in_HSE06": "0.00 0.00 1.00", "quadrupole_coupling_eQVzz/h_MHz": {"HSE06": -20.8, "DD-PBE0": -19.5, "r²SCAN": -19.3, "PBEsol": -16.6}, "η_in_HSE06": 0.67}, {"nucleus": "¹⁷O", "count": 1, "place_Å": "-1.45 -1.44 0.01", "from_the_nearest_atom_with_the_most_spin_Å": 2.04, "neighbours": "2 Ti at 1.91 Å and 1 Fe at 2.04 Å", "spin_on_each_atom": {"HSE06": -0.016, "DD-PBE0": -0.014, "r²SCAN": -0.011, "PBEsol": -0.008}, "spin_in_its_sphere_in_HSE06": {"p": -0.016}, "isotropic_a_MHz": {"HSE06": -1.9, "DD-PBE0": -0.53, "r²SCAN": -0.5, "PBEsol": 0.05}, "core's_part_of_a_in_HSE06_MHz": -0.8, "axial_b_MHz": {"HSE06": 0.75, "DD-PBE0": 0.69, "r²SCAN": 0.64, "PBEsol": 0.48}, "principal_values_in_HSE06_MHz": [-3.11, -2.19, -0.4], "axis_of_b_in_HSE06": "0.71 0.71 0.00", "quadrupole_coupling_eQVzz/h_MHz": {"HSE06": -4.25, "DD-PBE0": -4.11, "r²SCAN": -4.0, "PBEsol": -3.77}, "η_in_HSE06": 0.38}, {"nucleus": "¹⁷O", "count": 1, "place_Å": "3.06 3.07 0.01", "from_the_nearest_atom_with_the_most_spin_Å": 4.34, "neighbours": "3 Ti at 1.88 to 2.20 Å", "spin_on_each_atom": {"HSE06": -0.008, "DD-PBE0": -0.004, "r²SCAN": -0.004, "PBEsol": -0.001}, "spin_in_its_sphere_in_HSE06": {"p": -0.007}, "isotropic_a_MHz": {"HSE06": 0.45, "DD-PBE0": 0.25, "r²SCAN": 0.34, "PBEsol": 0.17}, "core's_part_of_a_in_HSE06_MHz": -0.39, "axial_b_MHz": {"HSE06": 0.47, "DD-PBE0": 0.29, "r²SCAN": 0.28, "PBEsol": 0.19}, "principal_values_in_HSE06_MHz": [1.4, -0.09, 0.05], "axis_of_b_in_HSE06": "0.71 0.71 0.00", "quadrupole_coupling_eQVzz/h_MHz": {"HSE06": -2.31, "DD-PBE0": -2.17, "r²SCAN": -2.09, "PBEsol": -2.02}, "η_in_HSE06": 0.55}, {"nucleus": "¹⁷O", "count": 2, "place_Å": "1.32 1.32 -2.95", "from_the_nearest_atom_with_the_most_spin_Å": 3.49, "neighbours": "3 Ti at 1.93 to 1.98 Å", "spin_on_each_atom": {"HSE06": 0.005, "DD-PBE0": 0.008, "r²SCAN": 0.008, "PBEsol": 0.013}, "spin_in_its_sphere_in_HSE06": {"p": 0.004}, "isotropic_a_MHz": {"HSE06": -0.44, "DD-PBE0": -0.56, "r²SCAN": -0.76, "PBEsol": -0.66}, "core's_part_of_a_in_HSE06_MHz": 0.22, "axial_b_MHz": {"HSE06": -0.38, "DD-PBE0": -0.41, "r²SCAN": -0.43, "PBEsol": -0.48}, "principal_values_in_HSE06_MHz": [-1.2, -0.4, 0.28], "quadrupole_coupling_eQVzz/h_MHz": {"HSE06": 1.65, "DD-PBE0": 1.4, "r²SCAN": 1.3, "PBEsol": 0.98}, "η_in_HSE06": 0.73}, {"nucleus": "¹⁷O", "count": 2, "place_Å": "-3.27 1.34 0.01", "from_the_nearest_atom_with_the_most_spin_Å": 3.54, "neighbours": "3 Ti at 1.92 to 2.03 Å", "spin_on_each_atom": {"HSE06": 0.003, "DD-PBE0": 0.005, "r²SCAN": 0.006, "PBEsol": 0.01}, "spin_in_its_sphere_in_HSE06": {"p": 0.003}, "isotropic_a_MHz": {"HSE06": -0.16, "DD-PBE0": -0.19, "r²SCAN": -0.32, "PBEsol": -0.23}, "core's_part_of_a_in_HSE06_MHz": 0.16, "axial_b_MHz": {"HSE06": -0.38, "DD-PBE0": -0.46, "r²SCAN": -0.49, "PBEsol": -0.64}, "principal_values_in_HSE06_MHz": [-0.92, 0.23, 0.22], "axis_of_b_in_HSE06": "0.86 -0.51 0.00", "quadrupole_coupling_eQVzz/h_MHz": {"HSE06": -1.62, "DD-PBE0": -1.46, "r²SCAN": -1.35, "PBEsol": -1.19}, "η_in_HSE06": 0.96}], "agreement_between_methods": {"about": "Each is against HSE06. The overlap is 1 − Σ|s − s′|/Σ(|s| + |s′|) over all atoms, and is 1 where their spins are the same. The counts and the mean are over the shells above that have a principal value of 5 MHz or more in HSE06, and the mean is of the changes' sizes, in the principal value whose axis lies nearest to that of HSE06's largest.", "DD-PBE0": {"overlap_of_the_atoms'_spins": 0.9, "shells_with_the_same_sign_of_a": "3 of 3", "same_strongest_shell": true, "mean_change_in_the_largest_principal_value_percent": 6}, "r²SCAN": {"overlap_of_the_atoms'_spins": 0.88, "shells_with_the_same_sign_of_a": "3 of 3", "same_strongest_shell": true, "mean_change_in_the_largest_principal_value_percent": 6}, "PBEsol": {"overlap_of_the_atoms'_spins": 0.8, "shells_with_the_same_sign_of_a": "3 of 3", "same_strongest_shell": true, "mean_change_in_the_largest_principal_value_percent": 17}}, "host_crystal": {"space_group": "P4_2/mnm", "primitive_cell_Å": ["0.0000 0.0000 2.9532", "4.5962 0.0000 0.0000", "0.0000 4.5962 0.0000"], "supercell_matrix": [[3, 0, 2], [-3, 2, 0], [-3, 0, 2]], "nearest_image_Å": 12.8}, "run_times": ["a rough start in PBEsol or PBEsol+U, an HSE06 relaxation, and the couplings in HSE06 and then in the three other methods, in VASP (144 atoms): 7,348 s on 16 vCPUs (Intel Xeon).", "a rough start in PBEsol or PBEsol+U and an HSE06 relaxation of the other state, in VASP (144 atoms): 2,362 s on 16 vCPUs (Intel Xeon)."]}